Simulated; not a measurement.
{"fragment": "NH2NH", "formula": "H3N2", "covered_by": "Br*, 6 in the cell, or 5.3 a nm²", "face": "Mo(110)", "about": "Part of a network of reactions for the thermal atomic layer deposition of Mo on itself. The slab was cut from the crystal at rev-vdW-DF2's lattice (a = 3.149 Å), and is 6.7 Å thick, with its lowest 50% of atoms held. In rev-vdW-DF2's tests of this slab with Cl, CO and an adatom, a finer k-mesh than the energies' moved an energy of adsorption by up to 0.03 eV (1.5%), a wider cell (where the site was the same) by 0.02 eV (0.8%), and more held layers by 0.02 eV (0.9%), where the percentages are of those energies' mean size. ", "method": "Plane-wave PAW DFT in our DFT code. rev-vdW-DF2 made the structures and vibrations, from starts that learned potentials proposed, and r²SCAN+rVV10, optB88-vdW and RPBE are single points on those structures. optB88-vdW is close kin to rev-vdW-DF2, so their agreement shows little. RPBE has no dispersion, so it binds large fragments too weakly, to the slab and to each other. A star marks what is adsorbed. Energies are electronic, with no zero-point energy unless they say so. PET-MAD ran with D3 dispersion. The slab is Mo64, with its lowest 32 atoms held, in a cell of 1.12 nm² by 22.5 Å, with a dipole correction. Its k-mesh is 2×2 shifted for structures and 3×3 for energies, which are extrapolated from a Gaussian smearing of 0.2 eV. Each energy had a search for lower electronic states. rev-vdW-DF2's also tested for a magnet, and the other methods have spin only where it found one. In a bond or a structure the slab's atoms are marked (s) and the layer's (l), and z is from the slab's highest atom under the layer alone. Atoms count as bonded within 1.22 times the sum of their covalent radii plus 0.1 Å, and hollows of different stacking aren't told apart. Wavenumbers are with the slab held still, so by the reduced mass the stretch of a bond to one of its atoms is too low, by up to about half where that atom is much the lighter. The layer is held still too, so the stretch of a heavy atom's bond to one of its light atoms can be several times too low. The layer's copies are spectators, and whatever the equation names is added to them. Every structure has that same count, which stay whole on the slab but are arranged anew, and its energy is taken against the layer alone, as its own search arranged it, which needn't be the lowest way. What is added can squeeze the spectators into the rest of a small cell, which can cost more than on a wide face at this coverage. Only a metal atom that is added, bare or in a complex, may bond to spectators, and not if one of its ligands is their like. Any other bond to one counts as another species, and so as another step. Whether such a layer would form, or last at a process's temperature, isn't tested here.", "the_layer_alone_in_rev-vdW-DF2": {"copies_by_their_bonds": {"Br to 3 Mo": 6}}, "known_errors": ["Against 9 binding energies of H, O and small molecules on Ru, Rh and Ir, derived from measurements, the mean absolute error was 0.33 eV (29% of the mean size) in rev-vdW-DF2, 0.49 (43%) in r²SCAN+rVV10, 0.33 (29%) in optB88-vdW and 0.29 (25%) in RPBE. In rev-vdW-DF2, all of them were too strong. RPBE's error is mostly that of NH₃ and two alkanes, which it binds too weakly or not at all. In rev-vdW-DF2, 7 differences between them of over 0.2 eV (0.61 on average) were 25% off, and 100% had the right sign. So rev-vdW-DF2 missed our pass mark (0.2 eV and 25%, with differences under 50% off and 85% right in sign). Trends between faces are barely tested. No measured case had a halogen, a precursor or a large ligand, or was on Mo or a compound.", "That check is of clean faces. Among spectators only two values were checked, water's binding among O on Ru and CO's barrier to burning among O on Rh (with 0.44 of a layer, against the measured 0.5), and the mean absolute error was 0.18 eV (20% of the mean size) in rev-vdW-DF2, 0.33 (37%) in r²SCAN+rVV10, 0.18 (21%) in optB88-vdW and 0.27 (30%) in RPBE. These are too few for a pass.", "A lower arrangement may exist. A fragment that is no step's reactant has seldom had such a start.", "Of 161 random states and tops on covered faces, a search twice as long from another seed found one lower by over 0.1 eV for 29 (18%), by 1.12 eV at most, and only a higher one for 25. It found one for 1 of the 2 that had none.", "In 14 random cases with no spin in the narrower cells, VASP's r²SCAN+rVV10 gave the saddles' heights over their two ends within 0.008 eV of this program's on average (1.0% of their mean size), and 0.04 eV at worst."], "search": "The learned potential PET-MAD relaxed 72 starts, and then 48 changes to the lowest. Another learned potential relaxed the lowest again. DFT relaxed 3 of the proposed structures.", "reaction": "2 NH3(g) → NH2NH* + 1.5 H2(g)", "its_energy_eV": {"covered": {"rev-vdW-DF2": 0.13, "r²SCAN+rVV10": 0.2, "optB88-vdW": 0.1, "RPBE": 1.23, "range": "1.13 eV, 272% of their mean size (0.10 eV without RPBE)", "signs": "agree"}, "clean": {"rev-vdW-DF2": -0.38, "r²SCAN+rVV10": -0.35, "optB88-vdW": -0.4, "RPBE": 0.56}}, "rise_from_the_clean_face_eV": {"rev-vdW-DF2": 0.52, "r²SCAN+rVV10": 0.55, "optB88-vdW": 0.5, "RPBE": 0.67, "range": "0.17 eV, 30% of their mean size (0.05 eV without RPBE)", "signs": "agree"}, "in_rev-vdW-DF2": {"bonded": "N to 2 Mo; N to 1 Mo", "bonded_on_the_clean_face": "N to 2 Mo; N to 1 Mo", "bonds_to_the_slab_Å": {"N1–Mo(s)": [2.14, 2.21], "N3–Mo(s)": [2.26]}, "own_bonds_Å": {"N1–H2": 1.03, "N1–N3": 1.46, "N3–H4": 1.03, "N3–H5": 1.03}, "bader_charge_e": -0.47, "bader_charges_e": {"N1": -0.83, "H2": 0.35, "N3": -0.74, "H4": 0.37, "H5": 0.37}, "work_function_eV": {"the_layer_alone": 4.43, "with_it": 3.98}, "wavenumbers_cm-1": "186 210 363 385 473 588 718 879 1054 1199 1308 1550 3244 3278 3330", "to_the_nearest_spectators_Å": ["H2–Br(l) 2.94", "H4–Br(l) 2.99", "H5–Br(l) 3.23"], "structure_Å": "N1 0.00 0.00 1.62; H2 0.02 -0.64 2.43; N3 0.15 1.38 2.05; H4 1.01 1.50 2.60; H5 -0.66 1.68 2.62; Mo(s) -1.56 -0.27 0.07; Mo(s) 1.20 -0.41 -0.11; Mo(s) 0.19 2.30 -0.02; Br(l) 0.27 -3.55 2.14; Br(l) 3.95 1.33 2.08; Br(l) -3.57 2.99 2.10"}, "run_times": ["a search for a fragment's layers with the learned potential PET-MAD (78 atoms): 1,186 s on 16 vCPUs (AMD EPYC).", "anneals by molecular dynamics, and relaxations with a learned potential, and not DFT (70 atoms): 137 s on one shared H100.", "relaxations with a learned potential, and not DFT, 2 runs (70 to 75 atoms): 1 to 2 s each on one shared H100.", "rev-vdW-DF2 relaxation of a slab in our DFT code, 8 runs (70 to 75 atoms): 35 to 118 s each on 16 vCPUs (AMD EPYC, Intel Xeon).", "rev-vdW-DF2 single point on a slab in our DFT code, with a search for lower electronic states, 3 runs (70 to 75 atoms): 38 to 431 s each on 16 vCPUs (AMD EPYC, Intel Xeon).", "a search for a fragment's poses with the learned potential PET-MAD (69 atoms): 88 s on 16 vCPUs (AMD EPYC).", "a search for a fragment's poses among spectators with the learned potential PET-MAD (75 atoms): 370 s on 16 vCPUs (AMD EPYC).", "r²SCAN+rVV10 single point on a slab in our DFT code, with a search for lower electronic states, 2 runs (70 to 75 atoms): 92 to 164 s each on 16 vCPUs (AMD EPYC).", "optB88-vdW single point on a slab in our DFT code, with a search for lower electronic states, 2 runs (70 to 75 atoms): 28 to 101 s each on 16 vCPUs (AMD EPYC, Intel Xeon).", "RPBE single point on a slab in our DFT code, with a search for lower electronic states, 2 runs (70 to 75 atoms): 28 to 153 s each on 16 vCPUs (AMD EPYC, Intel Xeon).", "rev-vdW-DF2 force constants of an adsorbate by finite differences in our DFT code (75 atoms): 597 s on 16 vCPUs (Intel Xeon)."]}